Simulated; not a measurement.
{"material": "BaSnO₃/Sr₀.₅Pb₀.₅SnO₃ on PrScO₃(001)", "family": "junctions of perovskite oxides", "design": {"substrate": "PrScO3", "face": "001", "first": "BaSnO3", "second": "Sr0.5Pb0.5SnO3"}, "junction": "BaSnO₃/Sr₀.₅Pb₀.₅SnO₃ on PrScO₃(001)", "structure": "perovskite", "substrate": "PrScO₃", "face": "(001)", "method": {"program": "dft", "version": "0.2.0 for most permittivities and relaxations of superlattices", "settings": "PAW at 520 eV. Each layer is relaxed in r²SCAN as a strained bulk crystal. Its band edges are those of a dielectric-dependent hybrid, which is PBE0 with its share of exact exchange set once to the inverse of the layer's electronic permittivity in r²SCAN. r²SCAN adds the shifts from a finer k-mesh and from spin–orbit coupling. The potentials at the atoms of an r²SCAN superlattice line up the two layers, whose middles are held while the interfaces relax, and the barriers are the mean of its two interfaces'."}, "check_against_measurements": {"summary": "The barrier for holes was compared with five measured junctions (Schafranek et al., 2011; Treske et al., 2015; Baniecki et al., 2017; Kim et al., 2019; Hoffmann et al., 2026), which are too few for a verdict. Two of the five are photoemission values that their authors think 0.3 and 0.4 eV too small, and two more junctions were left out since laboratories disagree. Its mean error was 0.58 eV in a value, more than the measured values' mean size of 0.34 eV, and 0.43 eV in a change between two junctions, which beats predicting no change (0.73 eV) only through one of the five. Two barriers calculated as 1.1 eV were measured as 0.16 and 0.30 eV, and one calculated as −0.54 eV as 0.15 eV. HSE06, which hadn't been chosen beforehand, did better on the same five, with 0.37 eV in a value and 0.16 eV in a change. The barrier for electrons did worse than predicting no change, with a mean error of 1.2 eV on six junctions, whose values were derived from valence offsets and gaps, or from tunnelling fits that their authors call underestimates (Kim et al., 2017 and 2019; Cho et al., 2021). Alloys and the gaps are unchecked.", "properties": {"barrier for holes": {"bar": "missed, with too few cases, an error in a change of 0.43 eV, against a bar of 0.35 and 0.73 for predicting no change, and an error in a value of 0.58 eV, against a bar of 0.17", "least_change_taken_as_resolved": "0.75 eV"}}, "failed": {"barrier for electrons": "an error in a change of 0.83 eV, against a bar of 0.13 and 0.27 for predicting no change"}}, "warnings": "An alloy is one small ordered cell, the interfaces are undoped, and the atoms don't vibrate. Whether a layer could be grown, or would relax its strain, separate or take another structure, is untested. Each bulk layer keeps a centre of inversion, so a ferroelectric is calculated unpolarised. The superlattice's free planes can polarise. In five junctions with a titanate, barring their moves in the plane changed the r²SCAN line-up by up to 0.05 eV. Relaxed in the DFT code's r²SCAN, eleven alloys' lattice constants lay from 0.1% below to 0.8% above the interpolated ones, so an alloy's strains can be out by that much. Two B cations in equal amounts are in rock-salt order, whose gap may be far from a random alloy's. The layers share an AO plane at one interface and a BO₂ plane at the other, and the barriers are the mean of the two. Those planes leave no charge even where the cations' valences differ, so any electron gas is left out.", "definitions": "The barrier for electrons is the second layer's conduction edge less the first's, and that for holes is the first's valence edge less the second's. Of the four methods, the last is the result, and the only one that the check against measurements speaks of. The substrate only sets the lattice in the plane. Strain is positive under tension, against a lattice that in an alloy is interpolated linearly between calculated ones.", "barriers_from_the_first_layer_into_the_second_eV": {"r²SCAN": {"electrons": 0.938, "holes": -0.673}, "HSE06": {"electrons": 0.935, "holes": -0.973}, "dielectric-dependent hybrid": {"electrons": 0.879, "holes": -1.089}, "that hybrid with spin–orbit coupling": {"electrons": 0.862, "holes": -1.092}}, "calculated_alignment": "staggered (type II)", "layers": [{"material": "BaSnO₃", "is_an_ordered_model_of_an_alloy": false, "strains_along_the_cell_vectors_in_the_plane_percent": [-2.29, -2.29], "principal_strains_in_the_plane_percent": [-2.29, -2.29], "strain_along_the_growth_percent": 1.67, "mean_bonds_A": {"Sn–O": 2.047}, "mean_B_O_B_angles_degrees": {"in the plane": 173.9, "across the plane": 180.0}, "electronic_permittivity_r2scan": 4.26, "share_of_exact_exchange": 0.235, "orbitals_of_the_edges_r2scan": {"valence": {"O 2p": 0.998}, "conduction": {"O 2s": 0.263, "O 2p": 0.033, "Sn 5s": 0.652, "Ba 5s": 0.007, "Ba 6s": 0.044}}, "gap_eV": {"r²SCAN": 2.011, "HSE06": 2.972, "dielectric-dependent hybrid": 3.548, "that hybrid with spin–orbit coupling": 3.555}, "structure_before_relaxing_A": {"symbols": ["O", "O", "O", "O", "O", "O", "O", "O", "O", "O", "O", "O", "Sn", "Sn", "Sn", "Sn", "Ba", "Ba", "Ba", "Ba"], "cell": [[5.708, 0.0, 0.0], [0.0, 5.708, 0.0], [0.0, 0.0, 8.377834]], "positions": [[1.2843, 1.5697, -0.209442], [4.1383, 1.2843, 0.209442], [1.5697, 4.4237, -0.209442], [4.4237, 4.1383, 0.209442], [0.285406, 0.0, 2.094458], [2.568594, 2.854, 2.094458], [1.5697, 1.2843, 4.398359], [4.4237, 1.5697, 3.979475], [1.2843, 4.1383, 4.398359], [4.1383, 4.4237, 3.979475], [-0.285406, 0.0, 6.283375], [3.139406, 2.854, 6.283375], [0.0, 0.0, 0.0], [2.854, 2.854, 0.0], [0.0, 0.0, 4.188917], [2.854, 2.854, 4.188917], [2.854, 0.0, 2.094458], [0.0, 2.854, 2.094458], [2.854, 0.0, 6.283375], [0.0, 2.854, 6.283375]]}, "structure_after_relaxing_A": {"symbols": ["O", "O", "O", "O", "O", "O", "O", "O", "O", "O", "O", "O", "Sn", "Sn", "Sn", "Sn", "Ba", "Ba", "Ba", "Ba"], "cell": [[5.708, 0.0, 0.0], [0.0, 5.708, 0.0], [0.0, -0.000466, 8.400093]], "positions": [[1.350607, 1.502958, 8.399229], [4.204607, 1.350576, 0.000864], [1.503393, 4.356958, 8.399229], [4.357393, 4.204576, 0.000864], [0.000849, -0.000116, 2.100023], [2.853151, 2.853884, 2.100023], [1.503393, 1.350343, 4.20091], [4.357393, 1.503191, 4.199183], [1.350607, 4.204343, 4.20091], [4.204607, 4.357191, 4.199183], [5.707151, -0.000349, 6.30007], [2.854849, 2.853651, 6.30007], [-0.0, 0.0, -0.0], [2.854, 2.854, -0.0], [-0.0, -0.000233, 4.200047], [2.854, 2.853767, 4.200047], [2.854062, -0.000116, 2.100023], [-6.2e-05, 2.853884, 2.100023], [2.853938, -0.000349, 6.30007], [6.2e-05, 2.853651, 6.30007]]}}, {"material": "Sr₀.₅Pb₀.₅SnO₃", "is_an_ordered_model_of_an_alloy": true, "strains_along_the_cell_vectors_in_the_plane_percent": [-0.57, -0.57], "principal_strains_in_the_plane_percent": [-0.57, -0.57], "strain_along_the_growth_percent": 0.53, "mean_bonds_A": {"Sn–O": 2.061}, "mean_B_O_B_angles_degrees": {"in the plane": 158.4, "across the plane": 159.9}, "electronic_permittivity_r2scan": 4.72, "share_of_exact_exchange": 0.212, "orbitals_of_the_edges_r2scan": {"valence": {"O 2s": 0.005, "O 2p": 0.742, "Sn 5p": 0.009, "Pb 6s": 0.239}, "conduction": {"O 2s": 0.148, "O 2p": 0.259, "Sn 5s": 0.531, "Sr 5s": 0.016, "Pb 6s": 0.042}}, "gap_eV": {"r²SCAN": 2.275, "HSE06": 2.934, "dielectric-dependent hybrid": 3.339, "that hybrid with spin–orbit coupling": 3.325}, "structure_before_relaxing_A": {"symbols": ["O", "O", "O", "O", "O", "O", "O", "O", "O", "O", "O", "O", "Sn", "Sn", "Sn", "Sn", "Sr", "Pb", "Sr", "Pb"], "cell": [[5.708, 0.0, 0.0], [0.0, 5.708, 0.0], [0.0, 0.0, 8.147131]], "positions": [[1.2843, 1.5697, -0.203678], [4.1383, 1.2843, 0.203678], [1.5697, 4.4237, -0.203678], [4.4237, 4.1383, 0.203678], [0.2854, 0.0, 2.036783], [2.5686, 2.854, 2.036783], [1.2843, 1.5697, 4.277244], [4.1383, 1.2843, 3.869887], [1.5697, 4.4237, 4.277244], [4.4237, 4.1383, 3.869887], [-0.2854, 0.0, 6.110348], [3.1394, 2.854, 6.110348], [0.0, 0.0, 0.0], [2.854, 2.854, 0.0], [0.0, 0.0, 4.073565], [2.854, 2.854, 4.073565], [2.854, 0.0, 2.036783], [0.0, 2.854, 2.036783], [2.854, 0.0, 6.110348], [0.0, 2.854, 6.110348]]}, "structure_after_relaxing_A": {"symbols": ["O", "O", "O", "O", "O", "O", "O", "O", "O", "O", "O", "O", "Sn", "Sn", "Sn", "Sn", "Sr", "Pb", "Sr", "Pb"], "cell": [[5.708, 0.0, 0.0], [0.0, 5.708, 0.0], [0.0, 0.0, 8.162007]], "positions": [[1.255585, 1.597463, 7.857608], [4.06348, 1.213665, 0.232034], [1.64452, 4.494335, 7.929973], [4.452415, 4.110537, 0.304399], [0.356861, 0.071524, 2.040502], [2.494804, 2.887702, 2.040502], [1.255585, 1.597463, 4.385403], [4.06348, 1.213665, 3.848969], [1.64452, 4.494335, 4.313038], [4.452415, 4.110537, 3.776604], [5.351139, -0.071524, 6.121505], [3.213196, 2.820298, 6.121505], [0.0, -0.0, -0.0], [2.854, 2.854, -0.0], [0.0, -0.0, 4.081004], [2.854, 2.854, 4.081004], [2.882231, -0.134837, 2.040502], [-0.022605, 2.751131, 2.040502], [2.825769, 0.134837, 6.121505], [0.022605, 2.956869, 6.121505]]}}], "superlattice": {"thicknesses_A": {"BaSnO₃": 23.1, "Sr₀.₅Pb₀.₅SnO₃": 26.5}, "atoms_held": [1, 3, 6, 8, 11, 14, 17, 20, 23, 26, 29, 31, 34, 36, 39, 42, 45, 48, 51, 53, 56, 59, 63, 66, 70, 73, 76, 79, 82, 85, 89, 92, 95, 98, 102, 105, 108, 111, 115, 118], "structure_before_relaxing_A": {"symbols": ["O", "O", "O", "O", "O", "O", "O", "O", "O", "O", "O", "O", "O", "O", "O", "O", "O", "O", "O", "O", "O", "O", "O", "O", "O", "O", "O", "O", "O", "O", "O", "O", "O", "Sn", "Sn", "Sn", "Sn", "Sn", "Sn", "Sn", "Sn", "Sn", "Sn", "Sn", "Ba", "Ba", "Ba", "Ba", "Ba", "Ba", "Ba", "Ba", "Ba", "Ba", "Ba", "O", "O", "O", "O", "O", "O", "O", "O", "O", "O", "O", "O", "O", "O", "O", "O", "O", "O", "O", "O", "O", "O", "O", "O", "O", "O", "O", "O", "O", "O", "O", "O", "O", "O", "O", "O", "O", "O", "O", "Sn", "Sn", "Sn", "Sn", "Sn", "Sn", "Sn", "Sn", "Sn", "Sn", "Sn", "Sn", "Sn", "Sr", "Sr", "Sr", "Pb", "Pb", "Pb", "Sr", "Sr", "Sr", "Sr", "Pb", "Pb", "Pb"], "cell": [[5.708, 0.0, 0.0], [0.0, 5.708, 0.0], [0.0, -0.001282, 49.626778]], "positions": [[1.350607, 1.502142, 49.625914], [1.350607, 1.502958, 8.399229], [1.350607, 1.502492, 16.799322], [4.204607, 1.35011, 8.400957], [4.204607, 1.349644, 16.80105], [1.503393, 4.356142, 49.625914], [1.503393, 4.356958, 8.399229], [1.503393, 4.356492, 16.799322], [4.357393, 4.20411, 8.400957], [4.357393, 4.203644, 16.80105], [0.000849, 5.707884, 2.100023], [0.000849, 5.707418, 10.500116], [0.000849, 5.706952, 18.900209], [2.853151, 2.853884, 2.100023], [2.853151, 2.853418, 10.500116], [2.853151, 2.852952, 18.900209], [1.503393, 1.350343, 4.20091], [1.503393, 1.349877, 12.601003], [1.503393, 1.349411, 21.001096], [4.357393, 1.503191, 4.199183], [4.357393, 1.502725, 12.599276], [4.357393, 1.502259, 20.999369], [1.350607, 4.204343, 4.20091], [1.350607, 4.203877, 12.601003], [1.350607, 4.203411, 21.001096], [4.204607, 4.357191, 4.199183], [4.204607, 4.356725, 12.599276], [4.204607, 4.356259, 20.999369], [5.707151, 5.707651, 6.30007], [5.707151, 5.707185, 14.700163], [2.854849, 2.853651, 6.30007], [2.854849, 2.853185, 14.700163], [2.854849, 2.852719, 23.100256], [0.0, -0.0, -0.0], [0.0, 5.707534, 8.400093], [0.0, 5.707068, 16.800186], [2.854, 2.853534, 8.400093], [2.854, 2.853068, 16.800186], [0.0, 5.707767, 4.200047], [0.0, 5.707301, 12.60014], [0.0, 5.706835, 21.000233], [2.854, 2.853767, 4.200047], [2.854, 2.853301, 12.60014], [2.854, 2.852835, 21.000233], [2.854062, 5.707884, 2.100023], [2.854062, 5.707418, 10.500116], [2.854062, 5.706952, 18.900209], [5.707938, 2.853884, 2.100023], [5.707938, 2.853418, 10.500116], [5.707938, 2.852952, 18.900209], [2.853938, 5.707651, 6.30007], [2.853938, 5.707185, 14.700163], [6.2e-05, 2.853651, 6.30007], [6.2e-05, 2.853185, 14.700163], [6.2e-05, 2.852719, 23.100256], [1.255585, 1.596182, 24.836358], [1.255585, 1.596181, 32.998365], [1.255585, 1.596181, 41.160372], [4.06348, 1.212384, 25.372791], [4.06348, 1.212384, 33.534798], [4.06348, 1.212384, 41.696805], [4.06348, 1.213665, 0.232034], [1.64452, 4.493053, 24.908723], [1.64452, 4.493053, 33.07073], [1.64452, 4.493053, 41.232737], [4.452415, 4.109255, 25.445156], [4.452415, 4.109255, 33.607163], [4.452415, 4.109255, 41.76917], [4.452415, 4.110537, 0.304399], [0.356861, 0.070243, 27.181259], [0.356861, 0.070243, 35.343266], [0.356861, 0.070243, 43.505273], [2.494804, 2.88642, 27.181259], [2.494804, 2.88642, 35.343266], [2.494804, 2.88642, 43.505273], [1.255585, 1.596182, 29.52616], [1.255585, 1.596181, 37.688167], [1.255585, 1.596182, 45.850174], [4.06348, 1.212384, 28.989726], [4.06348, 1.212384, 37.151733], [4.06348, 1.212384, 45.31374], [1.64452, 4.493053, 29.453795], [1.64452, 4.493053, 37.615802], [1.64452, 4.493053, 45.777809], [4.452415, 4.109255, 28.917361], [4.452415, 4.109255, 37.079368], [4.452415, 4.109255, 45.241375], [5.351139, 5.635194, 23.100255], [5.351139, 5.635195, 31.262262], [5.351139, 5.635194, 39.424269], [5.351139, 5.635195, 47.586276], [3.213196, 2.819016, 31.262262], [3.213196, 2.819016, 39.424269], [3.213196, 2.819016, 47.586276], [0.0, 5.706719, 25.140757], [0.0, 5.706718, 33.302764], [0.0, 5.706719, 41.464771], [2.854, 2.852718, 25.140757], [2.854, 2.852718, 33.302764], [2.854, 2.852718, 41.464771], [2.854, 2.854, -0.0], [0.0, 5.706719, 29.221761], [0.0, 5.706719, 37.383768], [0.0, 5.706718, 45.545775], [2.854, 2.852718, 29.221761], [2.854, 2.852718, 37.383768], [2.854, 2.852718, 45.545775], [2.882231, 5.571882, 27.181259], [2.882231, 5.571882, 35.343266], [2.882231, 5.571882, 43.505273], [5.685395, 2.74985, 27.181259], [5.685395, 2.749849, 35.343266], [5.685395, 2.74985, 43.505273], [2.825769, 0.133556, 23.100255], [2.825769, 0.133556, 31.262262], [2.825769, 0.133556, 39.424269], [2.825769, 0.133556, 47.586276], [0.022605, 2.955587, 31.262262], [0.022605, 2.955587, 39.424269], [0.022605, 2.955587, 47.586276]]}, "structure_after_relaxing_A": {"symbols": ["O", "O", "O", "O", "O", "O", "O", "O", "O", "O", "O", "O", "O", "O", "O", "O", "O", "O", "O", "O", "O", "O", "O", "O", "O", "O", "O", "O", "O", "O", "O", "O", "O", "Sn", "Sn", "Sn", "Sn", "Sn", "Sn", "Sn", "Sn", "Sn", "Sn", "Sn", "Ba", "Ba", "Ba", "Ba", "Ba", "Ba", "Ba", "Ba", "Ba", "Ba", "Ba", "O", "O", "O", "O", "O", "O", "O", "O", "O", "O", "O", "O", "O", "O", "O", "O", "O", "O", "O", "O", "O", "O", "O", "O", "O", "O", "O", "O", "O", "O", "O", "O", "O", "O", "O", "O", "O", "O", "O", "Sn", "Sn", "Sn", "Sn", "Sn", "Sn", "Sn", "Sn", "Sn", "Sn", "Sn", "Sn", "Sn", "Sr", "Sr", "Sr", "Pb", "Pb", "Pb", "Sr", "Sr", "Sr", "Sr", "Pb", "Pb", "Pb"], "cell": [[5.708, 0.0, 0.0], [0.0, 5.708, 0.0], [0.0, -0.001282, 49.626778]], "positions": [[1.280081, 1.584796, 49.478328], [1.350607, 1.502958, 8.399229], [1.339138, 1.514848, 16.78244], [4.204607, 1.35011, 8.400957], [4.198305, 1.347493, 16.810817], [1.60621, 4.476223, 49.508546], [1.503393, 4.356958, 8.399229], [1.510311, 4.367377, 16.780994], [4.357393, 4.20411, 8.400957], [4.361884, 4.200149, 16.813557], [0.081951, 5.729538, 2.104373], [0.000849, 5.707418, 10.500116], [0.038968, 5.707438, 18.898549], [2.765562, 2.849823, 2.105259], [2.853151, 2.853418, 10.500116], [2.807966, 2.851316, 18.898004], [1.508033, 1.345547, 4.251698], [1.503393, 1.349877, 12.601003], [1.585825, 1.262612, 21.104312], [4.355687, 1.501226, 4.177739], [4.357393, 1.502725, 12.599276], [4.424093, 1.570833, 20.917563], [1.345841, 4.199462, 4.240159], [1.350607, 4.203877, 12.601003], [1.296074, 4.152169, 21.042888], [4.208422, 4.352823, 4.168582], [4.204607, 4.356725, 12.599276], [4.112055, 4.445238, 20.972964], [5.687604, 5.70518, 6.303504], [5.707151, 5.707185, 14.700163], [2.874099, 2.856818, 6.303743], [2.854849, 2.853185, 14.700163], [2.976453, 2.819224, 23.068274], [-0.013094, 0.020103, 0.003577], [0.0, 5.707534, 8.400093], [0.001732, 5.710089, 16.79783], [2.854, 2.853534, 8.400093], [2.849307, 2.855479, 16.79739], [0.005889, 5.708186, 4.205238], [0.0, 5.707301, 12.60014], [-0.008385, 5.708656, 20.998942], [2.848287, 2.852881, 4.205978], [2.854, 2.853301, 12.60014], [2.858972, 2.853562, 20.996651], [2.86113, 5.703116, 2.118443], [2.854062, 5.707418, 10.500116], [2.854086, 5.713775, 18.898458], [5.705098, 2.847083, 2.120843], [5.707938, 2.853418, 10.500116], [5.70489, 2.862893, 18.880696], [2.854697, 5.705573, 6.304946], [2.853938, 5.707185, 14.700163], [-0.000145, 2.851626, 6.304946], [6.2e-05, 2.853185, 14.700163], [0.00525, 2.861418, 23.058423], [1.248779, 1.589758, 25.007759], [1.255585, 1.596181, 32.998365], [1.252542, 1.600704, 41.164227], [4.055854, 1.175226, 25.257075], [4.06348, 1.212384, 33.534798], [4.058295, 1.210698, 41.688536], [4.096975, 1.261936, 0.094379], [1.672296, 4.496774, 24.94447], [1.64452, 4.493053, 33.07073], [1.644778, 4.496366, 41.238434], [4.476798, 4.069577, 25.334406], [4.452415, 4.109255, 33.607163], [4.451753, 4.111596, 41.767121], [4.446592, 4.128085, 0.146798], [0.302375, 0.021674, 27.187707], [0.356861, 0.070243, 35.343266], [0.3369, 0.082138, 43.499198], [2.537106, 2.898952, 27.184195], [2.494804, 2.88642, 35.343266], [2.507083, 2.885218, 43.501248], [1.234014, 1.611681, 29.482728], [1.255585, 1.596181, 37.688167], [1.227099, 1.625917, 45.817937], [4.038061, 1.182866, 29.003458], [4.06348, 1.212384, 37.151733], [4.038392, 1.189963, 45.36131], [1.655604, 4.499782, 29.442162], [1.64452, 4.493053, 37.615802], [1.675304, 4.528133, 45.732992], [4.475188, 4.079401, 28.953069], [4.452415, 4.109255, 37.079368], [4.484574, 4.079169, 45.289502], [5.519769, 5.693829, 23.074245], [5.358549, 5.635024, 31.265092], [5.351139, 5.635194, 39.424269], [5.426895, 5.594835, 47.579814], [3.206995, 2.809648, 31.2644], [3.213196, 2.819016, 39.424269], [3.151057, 2.858158, 47.581875], [0.020058, 5.685701, 25.141103], [0.0, 5.706718, 33.302764], [-0.004059, 5.708525, 41.460582], [2.850819, 2.83013, 25.136427], [2.854, 2.852718, 33.302764], [2.856648, 2.854527, 41.461646], [2.859206, 2.875657, 0.006902], [-0.008823, 5.699511, 29.226732], [0.0, 5.706719, 37.383768], [0.009913, 5.714483, 45.538364], [2.863796, 2.850584, 29.225398], [2.854, 2.852718, 37.383768], [2.839082, 2.852676, 45.542064], [2.871835, 5.580191, 27.154628], [2.882231, 5.571882, 35.343266], [2.880249, 5.573726, 43.507487], [5.739712, 2.748258, 27.180387], [5.685395, 2.749849, 35.343266], [5.701183, 2.748576, 43.508603], [2.877326, 0.023307, 23.052744], [2.824975, 0.132506, 31.260473], [2.825769, 0.133556, 39.424269], [2.837758, 0.116961, 47.60078], [0.016776, 2.95795, 31.255728], [0.022605, 2.955587, 39.424269], [-0.058585, 2.999392, 47.602282]]}}, "run_times": ["r²SCAN relaxation of a strained layer in the DFT code, 4 runs (20 atoms): 33 to 69 s each on 16 vCPUs (AMD EPYC, Intel Xeon).", "r²SCAN bands and permittivity of a strained layer in the DFT code, 2 runs (20 atoms): 72 to 133 s each on 16 vCPUs (AMD EPYC).", "r²SCAN, HSE06, dielectric-dependent hybrid and spin–orbit levels of a strained layer in the DFT code, 2 runs (20 atoms): 294 to 352 s each on 16 vCPUs (Intel Xeon).", "r²SCAN relaxation of the superlattice (120 atoms): 478 s on 16 vCPUs (Intel Xeon)."]}